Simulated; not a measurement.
{"conductor": "Mo (bcc)", "space_group": "Im-3m (229)", "shape": "a free-standing (111) film", "atoms_in_the_bare_cut's_repeat": "Mo2", "nominal_thickness_nm_at_r²SCAN's_lattice": 0.18, "series": ["The (111) films of Mo (bcc)"], "about": "The ballistic conductance counts the channels that are open along the current, with the atoms at rest. It's the most that this perfect periodic structure could pass, with ideal contacts, and isn't a resistivity: a real line conducts far less once it's longer than a mean free path, and roughness can scatter its surface's states most.", "method": "Plane-wave PAW DFT in VASP, in r²SCAN, PBEsol and RPBE, at 450 eV, with the datasets Mo_pv, about 15 Å of vacuum and no dipole correction. The structure is r²SCAN's, and in PBEsol and RPBE it's scaled evenly to that method's own bulk volume, without being relaxed again. The self-consistent run, which gives the work function, has a Gaussian smearing of 0.06 eV, and k-points that span 60 Å or more. In its fixed potential we took the bands and their slopes at 592 k-points in r²SCAN, on a mesh that is 5 times as fine near the Fermi level. Our own script then continued each level linearly across its cell of that mesh, found the chemical potential at 300 K, and averaged the number of open channels over the electrons' energies. The bulk's values are calculated likewise, along the same direction. The nominal thickness is that of a layer that holds the conductor's atoms at the bulk's mean volume for an atom. The excess energy is at 0 K, over as much of the bulk crystal as its atoms make. 1 fΩ m² is 10⁻¹⁵ Ω m², and one quantum is 77.5 µS.", "structure_found_by": "It's a flat cut through the crystal. It keeps r²SCAN's bulk lattice along its plane, in the shortest repeat. PBEsol relaxed all its atoms, both as cut and from a shaken start with no symmetry. The shaken one ended no lower, to within 3 meV, so r²SCAN then relaxed the other. Longer repeats and other packings weren't searched, so it needn't be the lowest form, and a real film might reconstruct or break up. r²SCAN's relaxation has 0.1 eV of smearing, and k-points that span 40 Å or more. With those it also tried a start with parallel moments and one with mixed signs. The cell is 0.985 eV lower with moments, so it was relaxed again with them, and the other methods start from those. Each method's final run also started from larger moments, whose state is taken, with no further relaxation, if it's over 3 meV lower. Another magnetic order may be lower still.", "tests": "Our sums gave free electrons' exact conductance within 1% in one, two and three dimensions, but they can miscount at a node or a small gap, usually upwards, unless the mesh there is very fine. Several metals' bulk conductances are within about 1% of those that a second code, our DFT code, gave by another method, and CoSi's and CuAl2's within 3%. A finer mesh moved most tested bulks' by at most about 1%. In seven films, of Cu, Ru, Mo, NiAl, MoP, CoSi and NbAs, a cutoff of 600 eV, 5 Å more vacuum, denser k-points or a finer mesh for the bands moved r²SCAN's conductance by at most 1.1%, its excess energy by 0.4% and its work function by 0.03 eV (0.7%). ", "lab_check": "The conductance hasn't been checked against measurements. The work functions missed our check, on 24 clean faces of ten elements, in films of 1.5 nm or more, against Derry, Kern and Worth's recommended values (as arXiv:1902.07811 quotes them). On average r²SCAN's were 0.28 eV (5.9%) off, PBEsol's 0.20 eV (4.2%) and RPBE's 0.41 eV (8.7%), mostly too low, where our mark was 5%. Their changes between faces were 38 to 43% off, against a mark of 35%, though about 89% had the right sign.", "doubts": ["Some of these results are doubtful; see the notes after them."], "results": {"r²SCAN": {"ballistic_conductance_along": {"[10-1]": {"in_quanta_of_2e2_over_h_per_nm_of_width": 0.0, "per_area_of_the_cross_section_per_fOhm_m2": 0.0, "the_bulk's_per_fOhm_m2": 1.15, "over_the_bulk's": 0.0, "quanta_with_the_chemical_potential_shifted_by_eV": {"-0.2": 0.0, "-0.1": 0.0, "+0.1": 0.0, "+0.2": 0.0}, "conductivity_over_the_bulk's_if_all_states_had_one_lifetime": 0.0}, "[1-21]": {"in_quanta_of_2e2_over_h_per_nm_of_width": 0.0, "per_area_of_the_cross_section_per_fOhm_m2": 0.0, "the_bulk's_per_fOhm_m2": 1.19, "over_the_bulk's": 0.0, "quanta_with_the_chemical_potential_shifted_by_eV": {"-0.2": 0.0, "-0.1": 0.0, "+0.1": 0.0, "+0.2": 0.0}, "conductivity_over_the_bulk's_if_all_states_had_one_lifetime": 0.0}}, "gap_eV": 1.32, "density_of_states_at_the_chemical_potential_per_eV_and_atom_of_the_conductor": 0.0, "the_bulk's_density_of_states": 0.543, "excess_energy_eV_per_atom": 3.376, "excess_energy_per_nominal_surface_J_m2": 3.14, "moments_in_the_atoms'_spheres_muB": {"least": -2.8, "most": 2.8, "sum": 0.0}}, "PBEsol": {"lengths_scaled_by": 0.992, "ballistic_conductance_along": {"[10-1]": {"in_quanta_of_2e2_over_h_per_nm_of_width": 0.0, "per_area_of_the_cross_section_per_fOhm_m2": 0.0, "the_bulk's_per_fOhm_m2": 1.23, "over_the_bulk's": 0.0, "quanta_with_the_chemical_potential_shifted_by_eV": {"-0.2": 0.0001, "-0.1": 0.0, "+0.1": 0.0, "+0.2": 0.0001}, "conductivity_over_the_bulk's_if_all_states_had_one_lifetime": 0.0}, "[1-21]": {"in_quanta_of_2e2_over_h_per_nm_of_width": 0.0, "per_area_of_the_cross_section_per_fOhm_m2": 0.0, "the_bulk's_per_fOhm_m2": 1.28, "over_the_bulk's": 0.0, "quanta_with_the_chemical_potential_shifted_by_eV": {"-0.2": 0.0001, "-0.1": 0.0, "+0.1": 0.0, "+0.2": 0.0001}, "conductivity_over_the_bulk's_if_all_states_had_one_lifetime": 0.0}}, "gap_eV": 0.87, "density_of_states_at_the_chemical_potential_per_eV_and_atom_of_the_conductor": 0.0, "the_bulk's_density_of_states": 0.584, "excess_energy_eV_per_atom": 3.866, "excess_energy_per_nominal_surface_J_m2": 3.65, "moments_in_the_atoms'_spheres_muB": {"least": -1.88, "most": 1.88, "sum": 0.0}}, "RPBE": {"lengths_scaled_by": 1.0062, "ballistic_conductance_along": {"[10-1]": {"in_quanta_of_2e2_over_h_per_nm_of_width": 0.0, "per_area_of_the_cross_section_per_fOhm_m2": 0.0, "the_bulk's_per_fOhm_m2": 1.17, "over_the_bulk's": 0.0, "quanta_with_the_chemical_potential_shifted_by_eV": {"-0.2": 0.0, "-0.1": 0.0, "+0.1": 0.0, "+0.2": 0.0}, "conductivity_over_the_bulk's_if_all_states_had_one_lifetime": 0.0}, "[1-21]": {"in_quanta_of_2e2_over_h_per_nm_of_width": 0.0, "per_area_of_the_cross_section_per_fOhm_m2": 0.0, "the_bulk's_per_fOhm_m2": 1.21, "over_the_bulk's": 0.0, "quanta_with_the_chemical_potential_shifted_by_eV": {"-0.2": 0.0, "-0.1": 0.0, "+0.1": 0.0, "+0.2": 0.0}, "conductivity_over_the_bulk's_if_all_states_had_one_lifetime": 0.0}}, "gap_eV": 1.04, "density_of_states_at_the_chemical_potential_per_eV_and_atom_of_the_conductor": 0.0, "the_bulk's_density_of_states": 0.602, "excess_energy_eV_per_atom": 3.199, "excess_energy_per_nominal_surface_J_m2": 2.94, "moments_in_the_atoms'_spheres_muB": {"least": -2.39, "most": 2.39, "sum": 0.0}}, "PBEsol+SOC": {"no_result": "It's magnetic in PBEsol, and we added spin–orbit coupling only where there are no moments."}}, "agreement_on_the_conductance_per_area": {"[10-1]": {"range_across_methods_as_percent_of_their_mean": 290, "it_is": "below the bulk's in every method"}, "[1-21]": {"range_across_methods_as_percent_of_their_mean": 290, "it_is": "below the bulk's in every method"}}, "inside_the_film": {"about": "In r²SCAN.", "layers": 2, "spacings_of_the_top_layers_in_the_bulk_and_here_A": [[0.911, 0.595]]}, "structure_in_r²SCAN": {"repeat_A": [[4.4605, 0.0, 0.0], [2.2303, 3.8629, 0.0]], "currents'_directions": {"[10-1]": [1.0, 0.0, 0.0], "[1-21]": [0.0, -1.0, 0.0]}, "atoms_A": [["Mo", 2.23, 1.288, 7.652], ["Mo", 0.0, 0.0, 8.248]], "their_moments_muB": [-2.8, 2.8]}, "notes_on_the_results": {"doubts": ["It has moments in r²SCAN, unlike the bulk in these runs. r²SCAN tends to overestimate a metal's moments, so they may be too large or spurious.", "In r²SCAN, PBEsol and RPBE it has a gap, so only thermal carriers conduct, and their number is very unsure, as these functionals usually underestimate gaps. The work function is then counted from within that gap."]}, "run_times": ["r²SCAN relaxation of a bulk crystal, in VASP, 2 runs (1 atoms): 13 to 24 s each on 16 vCPUs (AMD EPYC).", "r²SCAN bands of a bulk crystal, in VASP (1 atoms): 185 s on 16 vCPUs (AMD EPYC).", "PBEsol relaxation of a bulk crystal, in VASP, 2 runs (1 atoms): 6 to 12 s each on 16 vCPUs (AMD EPYC).", "PBEsol bands of a bulk crystal, in VASP (1 atoms): 104 s on 16 vCPUs (AMD EPYC).", "RPBE relaxation of a bulk crystal, in VASP, 2 runs (1 atoms): 9 to 10 s each on 16 vCPUs (AMD EPYC).", "RPBE bands of a bulk crystal, in VASP (1 atoms): 79 s on 16 vCPUs (AMD EPYC).", "PBEsol bands with spin–orbit coupling of a bulk crystal, in VASP (1 atoms): 336 s on 16 vCPUs (AMD EPYC).", "PBEsol relaxation of a film, in VASP, 2 runs (2 atoms): 28 to 131 s each on 16 vCPUs (AMD EPYC).", "r²SCAN relaxation of a film, in VASP, 2 runs (2 atoms): 58 to 180 s each on 16 vCPUs (AMD EPYC).", "r²SCAN single point of a film, in VASP, 3 runs (2 atoms): 83 to 130 s each on 16 vCPUs (AMD EPYC).", "r²SCAN bands of a film, in VASP (2 atoms): 1,474 s on 16 vCPUs (AMD EPYC).", "r²SCAN single point of a bulk crystal, in VASP (1 atoms): 40 s on 16 vCPUs (AMD EPYC).", "PBEsol bands of a film, in VASP (2 atoms): 642 s on 16 vCPUs (Intel Xeon).", "PBEsol single point of a film, in VASP (2 atoms): 38 s on 16 vCPUs (Intel Xeon).", "PBEsol single point of a bulk crystal, in VASP (1 atoms): 35 s on 16 vCPUs (AMD EPYC).", "RPBE bands of a film, in VASP (2 atoms): 679 s on 16 vCPUs (AMD EPYC).", "RPBE single point of a film, in VASP (2 atoms): 96 s on 16 vCPUs (AMD EPYC).", "RPBE single point of a bulk crystal, in VASP (1 atoms): 20 s on 16 vCPUs (AMD EPYC)."]}